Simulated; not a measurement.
{"formula": "Ag9In2Sn", "space_group": "P4/mmm", "property": "orbital make-up of the electronic states", "method": {"name": "r²SCAN, with Löwdin's projections of the states", "program": "our DFT code", "known_error": "In our tests on 61 crystals, our DFT code and VASP agreed within 0.05 eV on a centre and 1 point on a share nine times in ten, but another choice of orbitals often changes a share by 10 to 60% of itself, and typically moves a centre by 0.1 eV, or by 0.3 for an early metal's d and 0.7 for a metal's p."}, "notes": ["Our DFT code projects the states on free atoms' orbitals, made orthogonal by Löwdin's method, and our own script averages over energy, so counts and shares are approximate.", "A shell's centre is the mean energy of the middle 80% of its filled states, over all its element's atoms, and its marks are the means around their 10% and 90% points. Its count includes its share of the bonds, so a formally empty shell has one too.", "Energies are from the Fermi level, and states are counted down to −12 eV, or −17 for In 5s, In 5p, Sn 5s and Sn 5p. A shell may have gaps between its marks, so its centre is a mean and needn't be a level. Weight in a distant band can pull a mark far out, and the centre too.", "Densities of states are of both spins, and are converged to about 5%, except beside narrow peaks and in dips. Those at the Fermi level are averaged over about 0.1 eV, so beside a steep edge they take in its tail.", "The rest of the states lies in shells that aren't named, such as most elements' outer s, or in no orbital, as between the atoms. Most metals' empty p shells aren't projected on, so their neighbours' counts and shares take in part of that weight.", "These states are calculated without spin–orbit coupling, which would split In 5p and Sn 5p.", "The remaining notes are on the crystal's structure and ground state.", "r²SCAN puts grey tin, the reference for Sn, about 0.1 eV per atom too far below white tin, the metal (against the real difference in Mehl et al., arXiv:2010.07168). So a metal's formation energy can be about 0.1 eV too high for each Sn atom, as our fit to measured intermetallics also finds, with a wide scatter. That changes its energy above the hull only where elemental Sn is a competing phase."], "values": {"filled_shells": {"Ag 4d": {"electrons_per_atom": 9.8, "centre_eV": -5.08, "lower_mark_eV": -6.2, "upper_mark_eV": -3.9}, "In 5s": {"electrons_per_atom": 1.4, "centre_eV": -5.96, "lower_mark_eV": -8.3, "upper_mark_eV": -1.4}, "In 5p": {"electrons_per_atom": 2.5, "centre_eV": -3.36, "lower_mark_eV": -6.5, "upper_mark_eV": -0.5}, "Sn 5s": {"electrons_per_atom": 1.7, "centre_eV": -7.4, "lower_mark_eV": -9.6, "upper_mark_eV": -1.8}, "Sn 5p": {"electrons_per_atom": 3.1, "centre_eV": -3.31, "lower_mark_eV": -6.4, "upper_mark_eV": -0.5}}, "states_at_the_fermi_level_per_eV_per_atom": 0.29, "mean_states_per_eV_per_atom_in_ranges_from_the_fermi_level": {"−1.5 to 0 eV": 0.31, "−0.3 to 0 eV": 0.31, "0 to 0.3 eV": 0.29, "0 to 1.5 eV": 0.27}, "shares_at_the_fermi_level_percent": {"In 5p": 30, "Sn 5p": 17, "Ag 4d": 13, "In 5s": 7, "Sn 5s": 3, "the rest": 30}, "states_at_the_fermi_level_per_eV_per_atom_of_its_element": {"Ag 4d": 0.05, "In 5s": 0.12, "In 5p": 0.53, "Sn 5s": 0.1, "Sn 5p": 0.61}}, "structure": {"cell": {"a": 4.19, "c": 12.651}, "sites": [["Ag", "1a", 0, 0, 0], ["Ag", "2e", 0, 0.5, 0.5], ["Ag", "2g", 0, 0, 0.334], ["Ag", "4i", 0, 0.5, 0.1687], ["In", "2h", 0.5, 0.5, 0.3341], ["Sn", "1c", 0.5, 0.5, 0]], "relaxed_in": "r²SCAN", "starting_structure": "a calculated one from the Alexandria database"}, "ground_state": {"method": "r²SCAN", "program": "our DFT code", "energy_above_hull_meV_per_atom": 26, "magnetic_order": "none"}, "notes_on_the_results": {"notes": ["Within 1.5 eV of the Fermi level the density of states, per eV and atom and averaged over about 0.1 eV, is highest (0.34) at −1.00 eV. Within 1.5 eV of the Fermi level it is lowest (0.24) at the upper end of that range."]}, "run_times": {"this_property": ["Our DFT code, r²SCAN single point with density of states (12 atoms, 243 k-points, 1,536-point k-mesh for the density of states): 13 s on 16 vCPUs (AMD EPYC)."]}}